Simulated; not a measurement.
{"step": "Ni(PF3)4* → Ni(PF3)3* + PF3*", "face": "NiAl(100)", "about": "Part of a network of reactions for the thermal atomic layer deposition of NiAl on itself. The slab was cut from the crystal at rev-vdW-DF2's lattice (a = 2.881 Å), and is 8.6 Å thick, with its lowest 57% of atoms held and Al outermost. In rev-vdW-DF2 its surface energy is 26% above that of the lowest face that was tried, (110), at chemical potentials midway between those of the film's equilibria with its two neighbouring solids. In rev-vdW-DF2's tests of this slab with Cl, CO and an adatom, a finer k-mesh than the energies' moved an energy of adsorption by up to 0.02 eV (1.4%), a wider cell (where the site was the same) by 0.007 eV (0.4%), and more held layers by 0.03 eV (1.9%), where the percentages are of those energies' mean size.", "method": "Plane-wave PAW DFT in our DFT code. rev-vdW-DF2 made the structures and vibrations, from starts that learned potentials proposed, and r²SCAN+rVV10, optB88-vdW and RPBE are single points on those structures. optB88-vdW is close kin to rev-vdW-DF2, so their agreement shows little, and RPBE has no dispersion, so it binds large fragments too weakly. A star marks what is adsorbed. Each fragment is alone in its cell on a clean face, where a film that grows is crowded and rough. Energies are electronic, with no zero-point energy unless they say so. The slab is Al72Ni54, with its lowest 72 atoms held, in a cell of 1.49 nm² by 30 Å, with a dipole correction. Its k-mesh is 2×2 shifted for structures and 3×3 shifted for energies, which are extrapolated from a Gaussian smearing of 0.2 eV. Each energy had a search for lower electronic states. rev-vdW-DF2's also tested for a magnet, and the other methods have spin only where it found one. Reactants and products are each at their lowest found, and apart, from runs that aren't among those timed here. For a metal complex that any cycle doses, a whole silane, H2, O2, O3 and N2O, that is only among the forms in which it lands from the gas.", "search": "The learned potential PET-MAD began 36 scans and 80 guesses with the bonds half made, and refined the lowest. Another learned potential climbed from 32 copies of the lowest tops.", "known_errors": ["Against 9 binding energies of H, O and small molecules on Ru, Rh and Ir, derived from measurements, the mean absolute error was 0.33 eV (29% of the mean size) in rev-vdW-DF2, 0.49 (43%) in r²SCAN+rVV10, 0.33 (29%) in optB88-vdW and 0.29 (25%) in RPBE. In rev-vdW-DF2, all of them were too strong. RPBE's error is mostly that of NH₃ and two alkanes, which it binds too weakly or not at all. In rev-vdW-DF2, 7 differences between them of over 0.2 eV (0.61 on average) were 25% off, and 100% had the right sign. So rev-vdW-DF2 missed our pass mark (0.2 eV and 25%, with differences under 50% off and 85% right in sign). Trends between faces are barely tested. No measured case had a halogen, a precursor or a large ligand, or was on Mo or a compound.", "In all 26 whole reactions that were checked against tabulated enthalpies (of metal halides, carbonyls and RuO₄), all four methods put the way from the gaseous precursor to the film too far uphill, by a mean 1.6 to 1.9 eV a molecule (47% to 57% of the mean size). Their spread doesn't show this error, and how it's shared among the steps is unknown.", "A random 162 steps were searched again on PET-MAD alone, about three times as hard and from another seed. In rev-vdW-DF2 its top was over 0.1 eV lower (about 14% of a typical barrier) in 24, and that much higher in 11. Only 10 of the lower ones were converged saddles that lead to the products, and those were at most 0.5 eV lower.", "As a test of the program alone, VASP made r²SCAN+rVV10 single points on the same structures for 1099 steps of smaller fragments without spin. Its barriers differed from our DFT code's by a mean 0.004 eV (0.6% of their mean size), and by at most 0.03."], "outcome": "Its barrier is unknown, which doesn't show that the step is slow. DFT converged no saddle on the lowest proposed path, and gave no sound estimate of its top.", "reaction_energy_eV": {"rev-vdW-DF2": -3.14, "r²SCAN+rVV10": -3.39, "optB88-vdW": -3.19, "RPBE": -1.95, "range": "1.44 eV, 49% of their mean size (0.25 eV without RPBE)", "signs": "agree"}, "notes": ["Ni(PF3)4* is taken as it lands from the gas, with no full bond from its Ni to the slab. A form with one may be much lower, and may be the one in which it lands on another face.", "Whatever has over nine atoms other than H is in a wider cell than the rest. Each energy is taken against its own cell's clean slab."], "run_times": ["a search for a fragment's poses with the learned potential PET-MAD (143 atoms): 1,499 s on 16 vCPUs (Intel Xeon).", "a search for a step's saddles with the learned potential PET-MAD (143 atoms): 5,250 s on 16 vCPUs (AMD EPYC).", "rev-vdW-DF2 search for a saddle and its ends in our DFT code, with the learned potential PET-MAD choosing the steps (143 atoms): 38,487 s on 16 vCPUs (Intel Xeon).", "rev-vdW-DF2 relaxation of a slab in our DFT code (126 atoms): 69 s on 16 vCPUs (Intel Xeon).", "rev-vdW-DF2 single point on a slab in our DFT code, with a search for lower electronic states, 2 runs (126 atoms): 56 to 1,028 s each on 16 vCPUs (Intel Xeon).", "r²SCAN+rVV10 single point on a slab in our DFT code, with a search for lower electronic states (126 atoms): 351 s on 16 vCPUs (AMD EPYC).", "optB88-vdW single point on a slab in our DFT code, with a search for lower electronic states (126 atoms): 435 s on 16 vCPUs (Intel Xeon).", "RPBE single point on a slab in our DFT code, with a search for lower electronic states (126 atoms): 76 s on 16 vCPUs (AMD EPYC).", "searches for saddles and their ends with a learned potential, and not DFT (143 atoms): 62 s on one shared H100.", "rev-vdW-DF2 relaxation of a held top in our DFT code, with the learned potential PET-MAD choosing the steps (143 atoms): 294 s on 16 vCPUs (AMD EPYC)."]}